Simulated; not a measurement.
{"formula": "TiV4Cr", "space_group": "P4/mmm", "property": "relaxed structure and formation energy", "method": {"name": "r²SCAN", "program": "dft", "known_error": "On magnetic metals in our tests, it missed measured formation enthalpies by 0.08 eV per atom and volumes by 2% on average. Its competing phases and elements may have used any of our builds. Put on one zero, their energies agreed within 0.13 meV per atom in nine of ten, but about one magnetic run in fifty ended in another state."}, "notes": ["A learned potential took the relaxation's first steps, and DFT finished it. No distortion of lower symmetry was looked for, except any that an order of spins or orbitals brings, so the crystal may be unstable against one.", "The hull is built from a list of measured and predicted phases of these elements, in the same method. Most of those were relaxed by a learned potential and then loosely by DFT, which in a few left the potential's cell as it was.", "In our tests the cohesive energies of 22 transition metals missed by 0.4 eV per atom on average, and a compound carries its elements' errors in proportion.", "The states at the Fermi level are averaged over about 0.1 eV.", "A label such as V1 counts that element's sites, in the structure's order.", "The formation energy is relative to ω-Ti (lower in r²SCAN than its usual form), bcc V and antiferromagnetic bcc Cr.", "Our list of phases has no other structure of this formula, so none was compared.", "r²SCAN puts the magnetic metals Cr, Fe and Co too low in energy beside many of their compounds, so one that has been made can seem unstable, most of all where that element is among its competing phases. In our tests, the formation energies of CoSb, Co₂P, Zr₂Co, HfCo₂, FeGe, FeSi and Cr₃Si lay about 0.1 to 0.2 eV per atom above measured ones, but those of Pt's alloys with Cr or Fe (CrPt₃, FePt, FePt₃ and Fe₃Pt) lay about as far below.", "r²SCAN can give a metal moments that are too large, or that the real one lacks, and can choose the wrong order.", "r²SCAN's large moments on V made several metals' volumes over 5% too large in our tests."], "caution": "Some of these results are doubtful; see the notes after them.", "values": {"formation_energy_eV_per_atom": 0.027, "energy_above_hull_meV_per_atom": 35, "cohesive_energy_eV_per_atom": 4.45, "band_gap_eV": 0.0, "states_at_fermi_level_per_eV_per_atom": 0.99, "unenhanced_sommerfeld_coefficient_mJ_per_K2_per_mol_of_atoms": 2.34, "density_g_per_cm3": 5.96, "volume_Å3_per_atom": 14.1, "magnetic_order": "ferrimagnetic", "kind_of_order_is_decided_in_this_method": false, "net_moment_μB_per_formula_unit": 0.36, "dimensions_of_bonding": 3, "is_polar": false, "nearest_neighbours_Å": {"V–Cr": 2.55, "V–V": 2.65, "Ti–V": 2.72}, "neighbours": {"Ti": "10 V (8 at 2.72 and 2 at 3.25 Å) and 4 Ti at 3.02 Å", "V1": "4 Cr at 2.55 Å, 9 V (4 at 2.65, 1 at 2.80 and 4 at 3.02 Å) and 1 Ti at 3.25 Å", "V2": "8 V (4 at 2.65 and 4 at 3.02 Å), 4 Ti at 2.72 Å and 1 Cr at 2.97 Å", "Cr": "10 V (8 at 2.55 and 2 at 2.97 Å) and 4 Cr at 3.02 Å"}, "lowest_mixture_of_other_formulas": [{"formula": "TiV2", "space_group": "I4/mmm", "share_of_atoms": 0.5, "formation_energy_eV_per_atom": -0.016, "structure_is_from": "Alexandria"}, {"formula": "V", "share_of_atoms": 0.333}, {"formula": "Cr", "share_of_atoms": 0.167}], "energy_above_that_mixture_meV_per_atom": 35}, "structure": {"cell": {"a": 3.016, "c": 9.298}, "sites": [["Ti", "1a", 0, 0, 0], ["V", "2g", 0, 0, 0.3494], ["V", "2h", 0.5, 0.5, 0.181], ["Cr", "1d", 0.5, 0.5, 0.5]], "relaxed_in": "r²SCAN", "before_relaxation": {"source": "a calculated one from the Alexandria database", "space_group": "C2/m", "cell": {"a": 4.244, "b": 4.187, "c": 9.26, "beta": 91.04}, "sites": [["Ti", "2a", 0, 0, 0], ["V", "4i", 0.0095, 0, 0.3447], ["V", "4i", 0.4902, 0, 0.8134], ["Cr", "2d", 0, 0.5, 0.5]]}}, "notes_on_the_results": {"notes": ["The crystal's relaxation began in space group C2/m with 6 atoms in the primitive cell, and ended within 0.03 Å of the higher symmetry of space group P4/mmm.", "The magnetic order is undecided, since the lowest states are too close to rank with confidence."]}, "run_times": {"relaxation_and_ground_state": ["The learned potential PET-OMat, first guess at the structure, which DFT may not use (6 atoms): 11 s on 4 vCPUs (AMD EPYC).", "r²SCAN single point, 3 runs (6 atoms, spin-polarised): from 34 s (128 k-points) to 91 s (486 k-points, light settings) on 4 vCPUs (AMD EPYC), summing to 3.3 min.", "r²SCAN single point (12 atoms, 270 k-points, spin-polarised, light settings): 4.2 min on 16 vCPUs (AMD EPYC).", "r²SCAN relaxation, 10 runs: from 15 s (6 atoms, 484 k-points, 10 steps) to 78 s (12 atoms, 200 k-points, spin-polarised, 12 steps) on 16 vCPUs, summing to 8.3 min.", "r²SCAN single point, 18 runs (6 atoms, light settings): from 10 s (486 k-points) to 61 s (486 k-points, spin-polarised) on 4 vCPUs (AMD EPYC), summing to 7.1 min.", "r²SCAN single point, 19 runs (12 atoms, spin-polarised, light settings): from 10 s (294 k-points) to 64 s (288 k-points) on 16 vCPUs, summing to 8.4 min.", "r²SCAN single point with band energies (12 atoms, 512 k-points, bands at 348 k-points, spin-polarised): 62 s on 16 vCPUs (AMD EPYC).", "Together these used 6.6 vCPU-hours."]}}